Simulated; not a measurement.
{"formula": "Sc2WO6", "space_group": "P321", "property": "Seebeck coefficient against doping and temperature", "of": {"carriers": "holes"}, "method": {"name": "Boltzmann equation at a constant relaxation time, on HSE06's bands with spin–orbit coupling, as our own script fitted them to its levels and r²SCAN's", "program": "The DFT code and BoltzTraP2 26.3.1", "known_error": "In our only tests with gaps over 1 eV in r²SCAN, on three oxides and TiCoSb, whose gaps reach 2.2 eV, it fell short of all 14 measured coefficients, typically by a third."}, "notes": ["BoltzTraP2 interpolated the bands from 43 k-points that symmetry leaves distinct, and misses further points near the edges by about 4 meV.", "Each mass is that of one parabolic band with as many holes and the same conductivity or Seebeck coefficient.", "The values without an axis are for grains of all orientations side by side.", "While one sign of carrier conducts, the coefficient depends on how the relaxation time changes with energy, and not on its length. The second set of values has scattering in proportion to the density of states, which in doped crystals missed measurements by more, nearly always falling short, and sometimes had the wrong sign.", "Doping only moves the Fermi level in the static crystal's bands, which is crude at 10²¹ per cm³. Phonon drag and polarons are left out, and whether the crystal can be so doped or so heated isn't calculated.", "The remaining notes are on the crystal's structure and ground state.", "In a wide-gap oxide of Ti, V, Nb, Ta, Mo or W, the gap in r²SCAN is typically 0 to 15% below the measured edge of absorption, by our tests."], "caution": "Some of these results are doubtful; see the notes after them.", "values": {"net_doping_per_cm3": [1e+18, 1e+19, 1e+20, 1e+21], "seebeck_coefficient_microvolt_per_K": {"300 K": [756, 558, 360, 166], "600 K": [818, 620, 422, 224], "900 K": [863, 664, 466, 269]}, "seebeck_coefficient_with_scattering_by_density_of_states_microvolt_per_K": {"300 K": [666, 468, 276, 116], "600 K": [782, 584, 386, 196], "900 K": [839, 641, 443, 248]}, "seebeck_coefficient_by_axis_microvolt_per_K": {"a": {"300 K": [752, 554, 357, 165], "600 K": [814, 615, 417, 219], "900 K": [854, 655, 457, 259]}, "c": {"300 K": [759, 560, 362, 166], "600 K": [822, 624, 425, 228], "900 K": [869, 670, 472, 276]}}, "conductivity_over_relaxation_time_1e18_per_ohm_m_s": {"300 K": [0.005, 0.05, 0.5, 4.3], "600 K": [0.0029, 0.029, 0.29, 2.6], "900 K": [0.0021, 0.021, 0.21, 2.0]}, "conductivity_over_relaxation_time_by_axis_1e18_per_ohm_m_s": {"a": {"300 K": [0.0032, 0.032, 0.31, 2.6], "600 K": [0.0018, 0.018, 0.18, 1.6], "900 K": [0.0012, 0.012, 0.12, 1.2]}, "c": {"300 K": [0.0088, 0.088, 0.87, 7.6], "600 K": [0.0051, 0.051, 0.51, 4.7], "900 K": [0.0038, 0.038, 0.38, 3.6]}}, "fermi_level_below_the_valence_band_top_eV": {"300 K": [-0.16, -0.1, -0.04, 0.02], "600 K": [-0.39, -0.28, -0.16, -0.03], "900 K": [-0.64, -0.46, -0.28, -0.1]}, "conductivity_mass_in_electron_masses": {"300 K": [5.6, 5.6, 5.7, 6.6], "600 K": [9.8, 9.8, 9.8, 11], "900 K": [13, 13, 14, 14]}, "seebeck_mass_in_electron_masses": {"300 K": [7.6, 7.6, 7.6, 7.1], "600 K": [6.2, 6.2, 6.2, 5.9], "900 K": [5.8, 5.8, 5.8, 5.7]}, "highest_power_factor_over_relaxation_time_1e10_W_per_m_K2_s": {"300 K": 12, "600 K": 13, "900 K": 14}, "doping_at_that_power_factor_per_cm3": {"300 K": 8e+20, "600 K": 1e+21, "900 K": 1e+21}, "seebeck_coefficient_at_that_power_factor_microvolt_per_K": {"300 K": 188, "600 K": 224, "900 K": 269}, "gap_of_these_bands_eV": 4.48}, "structure": {"cell": {"a": 8.737, "c": 4.773}, "sites": [["Sc", "3e", 0.3665, 0, 0], ["Sc", "3f", 0.7027, 0, 0.5], ["W", "1a", 0, 0, 0], ["W", "2d", "1/3", "2/3", 0.4995], ["O", "6g", 0.0891, 0.2094, 0.2226], ["O", "6g", 0.1245, 0.5805, 0.2746], ["O", "6g", 0.2229, 0.4568, 0.7248]], "relaxed_in": "r²SCAN", "starting_structure": "a guess, made by putting other elements into another crystal's structure, and relaxing or resizing it with learned potentials"}, "ground_state": {"method": "r²SCAN", "program": "dft", "energy_above_hull_meV_per_atom": 0, "magnetic_order": "none"}, "notes_on_the_results": {"notes": ["The holes are so heavy that they may hop rather than move in bands, which the calculation assumes.", "The bands are r²SCAN's, corrected by a fit to HSE06's own levels at 36 k-points. Near the edges the fit misses a point that is left out of it by about 2 meV, on average.", "The bands have a gap of 4.48 eV, against a gap of 3.43 eV in r²SCAN with spin–orbit coupling.", "Within 0.3 eV of their top, the valence bands have maxima at A (one valley, shared by 2 bands), at M (3 valleys, 0.02 eV lower), at K (2 valleys, in one spin–orbit branch, 0.06 eV lower), at K (2 valleys, 0.14 eV lower) and further off at other points. Valleys with a barrier of under 15 meV between them count as one. Where the coupling parts the spins, a valley that is named for a point may lie beside it.", "The highest power factor is sought among the dopings of 10¹⁷ to 10²¹ per cm³ that give the coefficient the carriers' own sign, and leave the Fermi level within 0.5 eV of the gap. At 600 and 900 K it is still rising at one of those limits."]}, "run_times": {"this_property": ["r²SCAN+SOC single point with band energies, 3 runs (27 atoms, 36 k-points): from 23 s (bands at 6 k-points) to 70 s (bands at 56 k-points) on 16 vCPUs (AMD EPYC), summing to 2.1 min.", "Gaussian-process model of a hybrid's correction to the bands, 3 runs: 2 to 3 s each on 4 vCPUs (Intel Xeon), summing to 7 s.", "HSE06+SOC single point with band energies, 5 runs (27 atoms, 16 k-points, bands at 6 k-points, light settings): 2.6 to 6.8 min each on 32 vCPUs, summing to 21 min.", "BoltzTraP2, band interpolation and Boltzmann transport (27 atoms, 52 bands, 43 irreducible k-points): 14 s on 4 vCPUs (Intel Xeon).", "BoltzTraP2, band interpolation and search for valleys (27 atoms, 52 bands, 43 irreducible k-points): 3 s on 4 vCPUs (Intel Xeon).", "Together these used 12 vCPU-hours."]}}